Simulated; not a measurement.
{"formula": "CuMnSeS", "space_group": "R3m", "property": "band gap", "method": {"name": "HSE06, without phonons or spin–orbit coupling", "program": "dft", "known_error": "In our tests HSE06 left no gap in two magnets that are measured to have one of about 1 eV or more."}, "notes": ["The calculation keeps the crystal's symmetry, so it could miss a gap that needs orbitals or charges to order, or atoms to pair.", "The remaining notes are on the crystal's structure and ground state.", "Without a U, r²SCAN can turn an insulating sulfide or selenide with moments into a metal, as r²SCAN did GaV₄S₈ in our tests, though most such metals had no gap in HSE06 either.", "r²SCAN can give a metal moments that are too large, or that the real one lacks, and can choose the wrong order."], "caution": "The crystal's structure or ground state is in some doubt; see the notes after the results.", "values": {"band_gap_eV": 0.0}, "structure": {"cell": {"a": 3.87, "c": 19.059}, "sites": [["Cu", "3a", 0, 0, 0], ["Mn", "3a", 0, 0, 0.4944], ["Se", "3a", 0, 0, 0.6248], ["S", "3a", 0, 0, 0.1199]], "relaxed_in": "r²SCAN", "starting_structure": "a calculated one from the Alexandria database"}, "ground_state": {"method": "r²SCAN", "program": "dft", "energy_above_hull_meV_per_atom": 38, "band_gap_eV": 0.0, "magnetic_order": "antiferromagnetic"}, "notes_on_the_results": {"notes": ["The remaining notes are on the crystal's structure and ground state.", "In its magnetic order, a distortion strains the crystal by up to 0.6% and shifts atoms by up to 0.01 Å, which is averaged out in the structure that is given."]}, "run_times": {"this_property": ["HSE06 single point with band energies, 2 runs (8 atoms, 96 k-points, bands at 7 k-points, spin-polarised): 69 to 93 s each on 16 vCPUs (AMD EPYC).", "PBEsol+U single point, 2 runs (8 atoms, 18 k-points, spin-polarised): 6 to 8 s each on 4 vCPUs (AMD EPYC).", "PBEsol+U search for the lowest filling of the orbitals (8 atoms, 18 k-points, spin-polarised, light settings): 23 s on 4 vCPUs (AMD EPYC).", "Together these used 46 vCPU-minutes."]}}